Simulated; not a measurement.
{"material": "amorphous SiO₂/largely crystalline HfO₂ with an oxide layer of 50% Ge and 50% Pm", "family": "dipole layers between amorphous silica and largely crystalline hafnia", "design": {"dopant": "Pm", "codopant": "Ge", "share": 50}, "added_cations_1e14_per_cm2": {"Ge": 3.63, "Pm": 3.63}, "method": "Learned potentials made this structure. NEP89 quenched the two films, and PET-MAD relaxed them, and then, with every mass set to 25 u, melted the middle of the stack at 5000 K, held it at 3200 K for 4.5 ps, cooled it to 1400 K in 9 ps and then to 100 K, and relaxed it. r²SCAN in our DFT code at 500 eV (PAW, Γ point, dipole correction) then relaxed it for up to 12 steps, towards 0.12 eV/Å. Atoms tagged 0 stayed where the potentials put them, and those tagged 2 moved as one body. The undoped stacks' and crystalline oxides' values were calculated beforehand in our DFT code, with the same PAW files. A threshold shift is the vacuum step of a blank, which is the same stack with a layer of HfO₂, less this stack's. The learned potential is poor for open 4f shells, so it melted La in place of Pm, and only the DFT relaxation tells the two apart. There Pm is trivalent, with its 4f electrons held in the core, so their levels are left out of the gap.", "check_against_measurements": "This method missed its check: for six elements, differences between mean shifts were 0.32 V off, where 0.25 was allowed and predicting no change gives 0.44. That supports a large change's direction, and not its size. The other quantities are unchecked. No measured shift was compared for Ge. No measured shift was compared for Pm.", "limits": "There is no silicon channel, gate metal or fixed charge, and the layer was put at the interface by hand. The potentials have no explicit long-range electrostatics. PET-MAD's energies favour large dipoles more than r²SCAN's do, so it probably exaggerates differences between layers. The slab's free faces can set its gap. The melt's height is fixed by an assumed volume for each oxide, which the added thickness mostly repeats.", "note": "This is one small glass. Its step scatters from glass to glass by 0.6 to 1.2 V, depending on the layer, so only the mean of many is a prediction. A state's shares are as our DFT code divides it among the atoms, and another division would give other shares.", "caution": "Some of these results are doubtful; see the notes after them.", "zero_of_the_shifts": "The blank only adds HfO₂ to HfO₂, which should shift nothing, yet its vacuum step lies 0.26 ± 0.05 V from that of the stack with no layer, for an unknown cause. So the zero of these shifts is unsure by about that much, and those from the blank were mostly more negative than the measured ones. This layer's mean shift is negative from the blank and positive from the stack with no layer, so the calculation doesn't show which way it moves a threshold.", "threshold_shift_of_all_cells_V": {"mean": -0.233, "standard_error": 0.072, "cells": 126, "mean_from_the_stack_with_no_layer": 0.036}, "r2SCAN": {"vacuum_step_hafnia_less_silica_eV": -2.1, "slab_gap_eV": 2.178, "highest_filled_state_shares": {"O": 0.93, "Si": 0.07, "Hf": 0.0, "Pm": 0.0, "Ge": 0.0}, "lowest_empty_state_shares": {"O": 0.44, "Si": 0.01, "Hf": 0.46, "Pm": 0.02, "Ge": 0.08}, "threshold_shift_V": 0.686, "largest_force_left_eV_per_angstrom": 0.261, "dopants": {"Ge": {"effective_coordination_number": 4.02, "oxygen_bond_angstrom": 1.768, "share_of_its_oxygens_on_Si": 0.33, "share_of_its_oxygens_on_Hf": 0.27}, "Pm": {"effective_coordination_number": 4.82, "oxygen_bond_angstrom": 2.346, "share_of_its_oxygens_on_Si": 0.33, "share_of_its_oxygens_on_Hf": 0.56}}, "Si_O_Si_bridges": 42, "oxygens_on_one_Si": 12, "O_O_bonds": 0}, "structure_from_the_learned_potentials": {"cell_angstrom": [10.5, 10.5, 29.0], "elements": "O O O O O Si Si O Si Si Si O Si Si O O O Si O Si Si O O Si Si Si O O O O O Si O O O O O O O O Si O O O Si O O O O O O O O Si O O O Si Si O Si Si Si O Si O Si O O O O O Hf O O O Hf O Hf O O O O O O O Hf O O O Hf Hf O O O O Hf O O O O O O Hf Hf O Hf O Hf O O Hf O O Hf Hf O O Hf O Hf O Hf O Hf O Hf O O Hf O Hf O O Hf O O O O O O O Hf Hf Pm Ge Pm Ge Ge O O O O O Ge O O O O O Pm Pm O O O O", "tags": "1010110000001111001011010011000100110011101000010101110010110100101101102112222212121122122122212121111111122221112221122112111222121212212112111111111111111111111111", "positions_angstrom": [[10.017, 5.873, 12.813], [6.463, 9.793, 5.234], [8.846, 8.069, 13.791], [7.145, 3.904, 5.615], [7.333, 5.214, 12.498], [9.371, 0.811, 9.002], [5.062, 9.721, 6.072], [4.737, 3.018, 6.158], [2.286, 0.317, 6.152], [1.471, 7.931, 7.421], [6.609, 5.971, 8.508], [3.157, 4.156, 7.888], [1.606, 3.944, 16.318], [10.044, 7.482, 12.835], [1.082, 8.176, 8.998], [2.667, 3.336, 12.717], [5.326, 6.929, 8.133], [5.747, 4.28, 6.35], [4.23, 4.096, 18.335], [3.699, 2.698, 7.348], [0.472, 8.857, 10.31], [4.754, 5.091, 11.871], [3.79, 0.089, 5.516], [4.221, 3.663, 12.46], [8.681, 3.822, 6.183], [6.807, 9.943, 8.502], [10.106, 10.186, 9.907], [3.982, 8.533, 9.962], [4.597, 8.189, 5.963], [6.177, 4.528, 7.901], [0.676, 4.201, 8.527], [3.799, 2.096, 10.04], [8.748, 3.639, 7.803], [8.982, 10.395, 5.295], [0.906, 7.951, 13.6], [6.727, 5.781, 10.078], [1.889, 9.407, 6.864], [8.011, 6.479, 7.787], [9.828, 2.204, 9.752], [7.743, 0.712, 8.986], [2.174, 4.449, 9.184], [4.516, 2.015, 8.567], [4.725, 2.583, 11.288], [9.978, 0.842, 7.512], [9.97, 1.032, 5.896], [5.452, 10.163, 7.612], [8.366, 7.775, 5.472], [2.417, 2.978, 10.009], [2.732, 6.909, 7.169], [1.727, 9.302, 11.268], [0.962, 0.732, 5.288], [9.36, 7.792, 18.19], [3.114, 0.659, 10.351], [3.247, 9.659, 10.893], [9.45, 2.54, 5.536], [2.49, 1.681, 7.026], [5.894, 7.432, 11.812], [7.912, 9.303, 5.813], [5.346, 8.634, 10.906], [6.509, 9.176, 9.906], [9.066, 6.73, 6.527], [6.137, 5.847, 11.577], [4.341, 6.862, 6.823], [4.889, 5.607, 5.918], [4.554, 3.951, 15.489], [9.337, 5.275, 5.845], [9.751, 3.722, 9.07], [4.53, 9.662, 11.954], [0.046, 7.358, 6.857], [2.317, 5.68, 10.097], [9.244, 4.62, 10.328], [7.828, 9.237, 7.447], [9.638, 9.348, 22.226], [4.671, 9.107, 16.416], [4.816, 5.451, 16.051], [0.251, 0.598, 21.946], [6.97, 7.598, 23.317], [5.818, 2.348, 23.756], [4.379, 2.346, 22.236], [3.01, 9.339, 23.698], [1.407, 0.583, 18.0], [0.566, 5.848, 23.762], [9.414, 3.307, 12.961], [5.819, 5.851, 23.756], [4.072, 5.836, 20.139], [9.392, 2.395, 20.035], [6.97, 4.098, 23.322], [3.009, 5.843, 23.71], [4.098, 9.298, 19.97], [0.252, 4.096, 21.949], [9.635, 2.348, 22.228], [2.654, 7.526, 19.645], [2.973, 0.596, 21.751], [5.499, 4.096, 21.94], [3.01, 2.338, 23.715], [6.52, 7.515, 18.134], [9.637, 5.848, 22.225], [4.116, 2.305, 20.091], [0.566, 2.345, 23.766], [8.322, 1.772, 15.875], [6.895, 2.313, 19.728], [1.539, 2.292, 19.947], [9.164, 6.379, 16.097], [5.403, 2.407, 18.363], [10.494, 6.104, 18.039], [6.861, 9.411, 19.77], [0.172, 9.429, 18.41], [5.5, 7.594, 21.93], [4.381, 5.844, 22.235], [2.976, 7.584, 21.75], [8.257, 2.352, 23.694], [7.936, 7.612, 19.643], [4.155, 0.709, 18.098], [4.007, 7.362, 18.165], [1.718, 7.593, 23.335], [1.717, 4.093, 23.342], [8.226, 4.098, 21.737], [0.36, 3.019, 15.885], [5.452, 5.764, 18.459], [8.226, 0.602, 21.737], [6.967, 0.599, 23.319], [9.371, 5.885, 19.937], [2.76, 0.595, 19.612], [8.257, 9.349, 23.686], [2.751, 4.041, 19.676], [9.574, 4.127, 18.011], [8.004, 0.579, 19.613], [2.974, 4.086, 21.758], [0.567, 9.346, 23.763], [4.383, 9.344, 22.228], [9.401, 0.596, 18.154], [1.719, 0.594, 23.337], [1.545, 5.74, 19.45], [0.254, 7.599, 21.941], [8.096, 4.138, 19.566], [5.819, 9.348, 23.749], [8.258, 5.852, 23.689], [1.581, 9.336, 19.877], [8.228, 7.596, 21.734], [9.399, 9.405, 20.103], [6.845, 5.8, 19.95], [5.497, 0.598, 21.934], [0.181, 2.248, 18.402], [5.339, 9.226, 18.284], [0.862, 2.185, 12.128], [8.969, 8.045, 15.584], [4.078, 0.623, 15.479], [8.963, 4.709, 12.048], [0.897, 9.528, 14.448], [6.79, 4.186, 17.975], [6.643, 0.522, 17.737], [6.126, 0.413, 14.803], [1.396, 7.764, 17.89], [1.298, 5.534, 16.409], [7.328, 0.365, 16.024], [7.764, 9.144, 16.197], [5.217, 2.709, 16.313], [2.5, 9.461, 15.064], [10.415, 9.112, 15.916], [4.974, 3.594, 13.93], [8.751, 3.849, 15.505], [3.115, 7.384, 16.021], [0.585, 0.445, 13.542], [9.999, 8.009, 11.296], [2.94, 3.608, 15.487], [1.79, 3.487, 17.873]]}, "structure_after_r2SCAN": {"cell_angstrom": [10.5, 10.5, 29.0], "elements": "O O O O O Si Si O Si Si Si O Si Si O O O Si O Si Si O O Si Si Si O O O O O Si O O O O O O O O Si O O O Si O O O O O O O O Si O O O Si Si O Si Si Si O Si O Si O O O O O Hf O O O Hf O Hf O O O O O O O Hf O O O Hf Hf O O O O Hf O O O O O O Hf Hf O Hf O Hf O O Hf O O Hf Hf O O Hf O Hf O Hf O Hf O Hf O O Hf O Hf O O Hf O O O O O O O Hf Hf Pm Ge Pm Ge Ge O O O O O Ge O O O O O Pm Pm O O O O", "tags": "1010110000001111001011010011000100110011101000010101110010110100101101102112222212121122122122212121111111122221112221122112111222121212212112111111111111111111111111", "positions_angstrom": [[10.561, 5.588, 12.48], [6.463, 9.793, 5.234], [9.464, 7.632, 13.763], [7.145, 3.904, 5.615], [7.675, 5.388, 12.484], [9.361, 0.796, 8.999], [5.062, 9.721, 6.072], [4.737, 3.018, 6.158], [2.286, 0.317, 6.152], [1.471, 7.931, 7.421], [6.609, 5.971, 8.508], [3.157, 4.156, 7.888], [2.412, 3.443, 15.668], [10.57, 7.189, 12.646], [1.17, 8.177, 8.986], [3.068, 3.526, 12.778], [5.326, 6.929, 8.133], [5.747, 4.28, 6.35], [5.027, 3.403, 17.73], [3.699, 2.698, 7.348], [0.522, 8.876, 10.252], [5.037, 5.276, 12.096], [3.79, 0.089, 5.516], [4.584, 3.722, 12.331], [8.681, 3.822, 6.183], [6.807, 9.943, 8.502], [10.02, 10.083, 9.845], [4.069, 8.574, 10.152], [4.597, 8.189, 5.963], [6.177, 4.528, 7.901], [0.676, 4.201, 8.527], [3.839, 2.191, 10.022], [8.748, 3.639, 7.803], [8.982, 10.395, 5.295], [1.51, 7.674, 13.246], [6.756, 5.891, 10.087], [1.889, 9.407, 6.864], [8.011, 6.479, 7.787], [9.844, 2.166, 9.734], [7.728, 0.727, 8.96], [2.173, 4.455, 9.194], [4.516, 2.015, 8.567], [4.942, 2.838, 11.013], [9.978, 0.842, 7.512], [9.97, 1.032, 5.896], [5.452, 10.163, 7.612], [8.366, 7.775, 5.472], [2.42, 2.986, 10.054], [2.732, 6.909, 7.169], [1.756, 9.448, 11.171], [0.962, 0.732, 5.288], [10.191, 7.169, 17.563], [3.347, 0.76, 10.58], [3.322, 9.732, 11.017], [9.45, 2.54, 5.536], [2.49, 1.681, 7.026], [6.123, 7.566, 11.944], [7.912, 9.303, 5.813], [5.46, 8.702, 11.026], [6.538, 9.224, 9.941], [9.066, 6.73, 6.527], [6.414, 5.989, 11.648], [4.341, 6.862, 6.823], [4.889, 5.607, 5.918], [5.353, 3.322, 15.096], [9.337, 5.275, 5.845], [9.769, 3.663, 9.052], [4.616, 9.693, 12.147], [0.046, 7.358, 6.857], [2.391, 5.686, 10.081], [9.164, 4.576, 10.247], [7.828, 9.237, 7.447], [10.5, 8.71, 21.623], [5.623, 8.466, 15.725], [5.605, 4.836, 15.651], [1.112, -0.04, 21.343], [7.831, 6.959, 22.714], [6.68, 1.709, 23.153], [5.24, 1.708, 21.633], [3.872, 8.701, 23.096], [2.227, -0.014, 17.47], [1.428, 5.21, 23.159], [9.545, 3.193, 12.888], [6.68, 5.213, 23.153], [4.937, 5.207, 19.516], [10.234, 1.781, 19.507], [7.832, 3.46, 22.719], [3.87, 5.204, 23.107], [4.996, 8.681, 19.328], [1.113, 3.458, 21.346], [10.497, 1.71, 21.626], [3.539, 6.928, 19.045], [3.835, -0.042, 21.148], [6.36, 3.458, 21.337], [3.871, 1.7, 23.112], [7.383, 6.809, 17.523], [10.498, 5.21, 21.622], [4.983, 1.627, 19.49], [1.428, 1.707, 23.163], [9.35, 1.167, 15.438], [7.738, 1.724, 19.153], [2.422, 1.682, 19.371], [10.052, 5.678, 15.684], [6.239, 1.724, 17.769], [11.401, 5.458, 17.468], [7.721, 8.746, 19.137], [1.032, 8.824, 17.87], [6.362, 6.956, 21.328], [5.243, 5.206, 21.632], [3.838, 6.946, 21.147], [9.119, 1.713, 23.091], [8.778, 6.95, 19.051], [4.974, 0.076, 17.4], [4.871, 6.776, 17.534], [2.58, 6.955, 22.732], [2.578, 3.455, 22.739], [9.088, 3.46, 21.134], [1.115, 2.877, 14.894], [6.246, 5.121, 17.832], [9.088, -0.036, 21.134], [7.829, -0.04, 22.716], [10.242, 5.268, 19.322], [3.661, -0.054, 18.987], [9.119, 8.71, 23.084], [3.562, 3.412, 19.065], [10.359, 3.447, 17.439], [8.81, -0.056, 19.051], [3.835, 3.447, 21.155], [1.429, 8.707, 23.16], [5.245, 8.706, 21.625], [10.231, -0.024, 17.672], [2.58, -0.044, 22.734], [2.422, 5.128, 18.911], [1.116, 6.96, 21.338], [8.912, 3.508, 18.981], [6.68, 8.71, 23.146], [9.12, 5.213, 23.086], [2.473, 8.717, 19.319], [9.09, 6.957, 21.131], [10.241, 8.72, 19.526], [7.688, 5.14, 19.346], [6.358, -0.04, 21.331], [0.995, 1.607, 17.929], [6.269, 8.569, 17.584], [1.255, 2.268, 12.629], [9.756, 7.438, 15.503], [5.07, -0.074, 14.744], [9.186, 4.633, 11.968], [1.668, 9.152, 14.229], [7.65, 3.569, 17.322], [7.478, 0.012, 17.216], [7.178, -0.206, 14.241], [2.242, 7.135, 17.356], [2.356, 5.053, 15.835], [8.294, -0.182, 15.537], [8.565, 8.625, 16.068], [6.195, 2.064, 15.701], [3.29, 8.904, 14.78], [11.191, 8.614, 15.66], [5.624, 3.219, 13.498], [9.264, 3.348, 15.266], [3.959, 6.825, 15.454], [1.51, 0.233, 13.587], [10.202, 7.896, 11.238], [3.807, 2.776, 15.222], [2.37, 2.992, 17.262]]}, "notes_on_the_results": {"known_limit": "Where our DFT code holds a lanthanide's 4f shell in the core, it uses pslibrary's PAW files with an added f projector. That projector was set by agreement with VASP, so a repeat in VASP isn't wholly independent. "}, "run_times": ["melt and quench of 2 cells with the learned potential PET-MAD, 64 runs (166 atoms): 2,229 to 7,440 s each on 4 vCPUs (AMD EPYC, Intel Xeon).", "r²SCAN relaxation in our DFT code, 127 runs (166 atoms): 146 to 2,264 s each on 16 vCPUs (AMD EPYC, Intel Xeon).", "HSE06 single point in our DFT code, 4 runs (166 atoms): 524 to 1,050 s each on 16 vCPUs (AMD EPYC, Intel Xeon)."]}